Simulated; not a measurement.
{"formula": "LaNb3O9", "space_group": "P2_1/m", "property": "Seebeck coefficient against doping and temperature", "of": {"carriers": "electrons"}, "method": {"name": "Boltzmann equation at a constant relaxation time, on r²SCAN's bands with spin–orbit coupling", "program": "The DFT code and BoltzTraP2 26.3.1", "known_error": "In our only tests with gaps over 1 eV in r²SCAN, on three oxides and TiCoSb, whose gaps reach 2.2 eV, it fell short of all 14 measured coefficients, typically by a third. Our checks add no k-points between the lines that a note describes, so a value can occasionally be off by several times what they show, above all where many bands cross near an edge, as in a supercell."}, "notes": ["Each mass is that of one parabolic band with as many electrons and the same conductivity or Seebeck coefficient.", "While one sign of carrier conducts, the coefficient depends on how the relaxation time changes with energy, and not on its length. The second set of values has scattering in proportion to the density of states, which in doped crystals missed measurements by more, nearly always falling short, and sometimes had the wrong sign.", "Doping only moves the Fermi level in the static crystal's bands, which is crude at 10²¹ per cm³. Phonon drag and polarons are left out, and whether the crystal can be so doped or so heated isn't calculated.", "The remaining notes are on the crystal's structure and ground state.", "In a wide-gap oxide of Ti, V, Nb, Ta, Mo or W, the gap in r²SCAN is typically 0 to 15% below the measured edge of absorption, by our tests."], "caution": "Some of these results are doubtful; see the notes after them.", "values": {"net_doping_per_cm3": [1e+18, 1e+19, 1e+20, 1e+21], "seebeck_coefficient_microvolt_per_K": {"300 K": [-598, -402, -220, -78], "600 K": [-705, -507, -312, -136], "900 K": [-754, -556, -358, -169]}, "seebeck_coefficient_with_scattering_by_density_of_states_microvolt_per_K": {"300 K": [-496, -301, -132, -52], "600 K": [-628, -431, -242, -104], "900 K": [-702, -504, -310, -144]}, "seebeck_coefficient_by_axis_microvolt_per_K": {"best conducting": {"300 K": [-615, -419, -237, -87], "600 K": [-722, -524, -328, -146], "900 K": [-766, -568, -370, -177]}, "second": {"300 K": [-567, -370, -184, -32], "600 K": [-652, -454, -258, -82], "900 K": [-696, -498, -300, -112]}, "third": {"300 K": [-555, -358, -174, -32], "600 K": [-648, -450, -256, -88], "900 K": [-703, -505, -309, -129]}}, "conductivity_over_relaxation_time_1e18_per_ohm_m_s": {"300 K": [0.024, 0.24, 2.3, 18], "600 K": [0.02, 0.2, 2.0, 17], "900 K": [0.018, 0.18, 1.8, 16]}, "conductivity_over_relaxation_time_by_axis_1e18_per_ohm_m_s": {"best conducting": {"300 K": [0.048, 0.48, 4.7, 45], "600 K": [0.046, 0.46, 4.6, 44], "900 K": [0.044, 0.44, 4.4, 43]}, "second": {"300 K": [0.017, 0.17, 1.5, 6.9], "600 K": [0.01, 0.1, 0.95, 5.9], "900 K": [0.0069, 0.069, 0.67, 4.8]}, "third": {"300 K": [0.0069, 0.068, 0.59, 2.5], "600 K": [0.0038, 0.038, 0.35, 2.1], "900 K": [0.0026, 0.026, 0.25, 1.8]}}, "fermi_level_above_the_conduction_band_bottom_eV": {"300 K": [-0.1, -0.04, 0.02, 0.14], "600 K": [-0.28, -0.16, -0.04, 0.12], "900 K": [-0.48, -0.31, -0.12, 0.09]}, "conductivity_mass_in_electron_masses": {"300 K": [1.2, 1.2, 1.2, 1.5], "600 K": [1.4, 1.4, 1.4, 1.6], "900 K": [1.6, 1.6, 1.6, 1.7]}, "seebeck_mass_in_electron_masses": {"300 K": [2.2, 2.3, 2.4, 2.7], "600 K": [2.6, 2.6, 2.6, 2.7], "900 K": [2.5, 2.5, 2.5, 2.4]}, "highest_power_factor_over_relaxation_time_1e10_W_per_m_K2_s": {"300 K": 14, "600 K": 33, "900 K": 47}, "doping_at_that_power_factor_per_cm3": {"300 K": 4e+20, "600 K": 8e+20, "900 K": 1e+21}, "seebeck_coefficient_at_that_power_factor_microvolt_per_K": {"300 K": -136, "600 K": -152, "900 K": -169}, "gap_of_these_bands_eV": 3.07}, "structure": {"cell": {"a": 5.479, "b": 7.592, "c": 8.216, "beta": 91.99}, "sites": [["La", "2e", 0.033, 0.25, 0.4358], ["Nb", "2a", 0, 0, 0], ["Nb", "4f", 0.4774, 0.0079, 0.7014], ["O", "2e", 0.08, 0.25, 0.9868], ["O", "2e", 0.3599, 0.25, 0.6636], ["O", "2e", 0.4487, 0.25, 0.3105], ["O", "4f", 0.157, 0.5511, 0.7879], ["O", "4f", 0.2692, 0.5357, 0.4658], ["O", "4f", 0.3156, 0.5468, 0.1219]], "relaxed_in": "r²SCAN", "starting_structure": "a calculated one from the Alexandria database"}, "ground_state": {"method": "r²SCAN", "program": "dft", "energy_above_hull_meV_per_atom": 0, "magnetic_order": "none"}, "notes_on_the_results": {"notes": ["The bands have a gap of 3.07 eV, against a gap of 3.07 eV without spin–orbit coupling. r²SCAN puts empty f bands too low and filled ones too high, so these results would be unreliable if the narrow f bands of La lay near a band edge, which this calculation doesn't tell.", "Within 0.3 eV of their bottom, the conduction bands have minima at the zone-boundary point k = (0, 0, 0.5) (one valley), at the zone-boundary point k = (0.5, 0, 0) (one valley, 0.03 eV higher) and at a point near k = (0.01, 0, 0.25) (2 valleys, 0.17 eV higher). Here k is in the reciprocal axes of the conventional cell. Valleys with a barrier of under 15 meV between them count as one. Where two bands cross, the interpolation can make the crossing look like a valley.", "The sums count the calculated bands' states within 1.2 eV of the band edges, with BoltzTraP2's limit on the Fermi function's argument (fd._FD_XMAX) set to 60. For the second set, our script finds the mean squared velocity at each energy in bins of 0.005 meV, on up to eight randomly shifted k-meshes.", "BoltzTraP2 interpolated the bands from 1,661 k-points that symmetry leaves distinct, and misses further points near the edges by about 1 meV. The crystal's lattice planes lie up to 8.2 Å apart, so each k-point near a band edge was put on a line of 16 across the zone, at right angles to those planes. As a check, the sums were repeated with lines of half as many, and with a Fourier series that is smoother from one line to the next, each time with other random shifts. That changes the given tables of Seebeck coefficients and conductivities by 1% or less, with a coefficient's size taken as at least 86 μV/K and at most 500.", "The values without an axis are for grains of all orientations side by side. In so low a symmetry the axes are the conductivity's principal ones, which are found anew at each doping and temperature. It can conduct under 5% as well along the third as it does at best, so the coefficient there is of little use.", "The highest power factor is sought among the dopings of 10¹⁷ to 10²¹ per cm³ that give the coefficient the carriers' own sign, and leave the Fermi level within 0.5 eV of the gap. At 900 K it is still rising at one of those limits."]}, "run_times": {"this_property": ["r²SCAN+SOC single point with band energies, 4 runs (26 atoms, 24 k-points): from 30 s (bands at 38 k-points) to 82 s (bands at 108 k-points) on 16 vCPUs (AMD EPYC), summing to 4.1 min.", "r²SCAN+SOC single point with band energies, 8 runs (26 atoms, 24 k-points): from 96 s (bands at 170 k-points) to 5.1 min (bands at 169 k-points) on 16 vCPUs (Intel Xeon), summing to 22 min.", "BoltzTraP2, band interpolation and Boltzmann transport, 3 runs (26 atoms, 25 bands): from 28 s (837 irreducible k-points) to 38 s (1,661 irreducible k-points) on 4 vCPUs (AMD EPYC), summing to 99 s.", "BoltzTraP2, band interpolation and search for valleys (26 atoms, 25 bands, 312 irreducible k-points): 3 s on 4 vCPUs (AMD EPYC).", "Together these used 7.1 vCPU-hours."]}}